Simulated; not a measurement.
{"formula": "HfRuB4", "space_group": "Cmmm", "property": "relaxed structure and formation energy", "method": {"name": "r²SCAN", "program": "dft", "known_error": "On alloys and other crystals with few anions or none in our tests, it missed measured formation enthalpies by 0.05 eV per atom and volumes by 1.5% on average. Its competing phases and elements may have used any of our builds. Put on one zero, their energies agreed within 0.13 meV per atom in nine of ten, but about one magnetic run in fifty ended in another state."}, "notes": ["A learned potential took the relaxation's first steps, and DFT finished it. No distortion of lower symmetry was looked for, except any that an order of spins or orbitals brings, so the crystal may be unstable against one.", "The values with spin–orbit coupling rest on a further run, with no atom moved. All the others leave it out.", "The hull is built from a list of measured and predicted phases of these elements, in the same method. Most of those were relaxed by a learned potential and then loosely by DFT, which in a few left the potential's cell as it was.", "In our tests the cohesive energies of 22 transition metals missed by 0.4 eV per atom on average, and a compound carries its elements' errors in proportion.", "The states at the Fermi level are averaged over about 0.1 eV.", "A label such as B1 counts that element's sites, in the structure's order.", "The formation energy is relative to hcp Hf, hcp Ru and α-rhombohedral B.", "Our list of phases has no other structure of this formula, so none was compared."], "structure": {"cell": {"a": 7.217, "b": 9.145, "c": 3.413}, "sites": [["Hf", "4i", 0, 0.2003, 0], ["Ru", "4g", 0.3091, 0, 0], ["B", "4h", 0.1174, 0, 0.5], ["B", "4j", 0, 0.4055, 0.5], ["B", "8q", 0.2218, 0.3388, 0.5]], "relaxed_in": "r²SCAN", "before_relaxation": {"source": "a calculated one from the Alexandria database", "space_group": "Cmmm", "cell": {"a": 7.233, "b": 9.171, "c": 3.434}, "sites": [["Hf", "4i", 0, 0.201, 0], ["Ru", "4g", 0.3087, 0, 0], ["B", "4h", 0.1174, 0, 0.5], ["B", "4j", 0, 0.4056, 0.5], ["B", "8q", 0.222, 0.3388, 0.5]]}}, "values": {"formation_energy_eV_per_atom": -0.612, "energy_above_hull_meV_per_atom": 79, "cohesive_energy_eV_per_atom": 6.85, "band_gap_eV": 0.0, "states_at_fermi_level_per_eV_per_atom": 0.23, "unenhanced_sommerfeld_coefficient_mJ_per_K2_per_mol_of_atoms": 0.55, "density_g_per_cm3": 9.52, "volume_Å3_per_atom": 9.39, "magnetic_order": "none", "formation_energy_with_spin_orbit_eV_per_atom": -0.609, "band_gap_with_spin_orbit_eV": 0.0, "states_at_fermi_level_with_spin_orbit_per_eV_per_atom": 0.23, "dimensions_of_bonding": 3, "is_polar": false, "nearest_neighbours_Å": {"B–B": 1.68, "Ru–B": 2.2, "Hf–B": 2.54}, "neighbours": {"Hf": "14 B (2 at 2.54, 4 at 2.64 and 8 at 2.66 Å), 4 Ru (2 at 2.89 and 2 at 3.07 Å) and 2 Hf at 3.41 Å", "Ru": "10 B (2 at 2.20, 4 at 2.27 and 4 at 2.36 Å), 1 Ru at 2.76 Å and 4 Hf (2 at 2.89 and 2 at 3.07 Å)", "B1": "3 B (1 at 1.69 and 2 at 1.88 Å), 2 Ru at 2.20 Å and 4 Hf at 2.64 Å", "B2": "3 B (2 at 1.71 and 1 at 1.73 Å), 4 Ru at 2.36 Å and 2 Hf at 2.54 Å", "B3": "3 B (1 at 1.68, 1 at 1.71 and 1 at 1.88 Å), 2 Ru at 2.27 Å and 4 Hf at 2.66 Å"}, "lowest_mixture_of_other_formulas": [{"formula": "HfB2", "space_group": "P6/mmm", "share_of_atoms": 0.5, "formation_energy_eV_per_atom": -1.07, "structure_is_from": "the Materials Project"}, {"formula": "RuB2", "space_group": "Pmmn", "share_of_atoms": 0.5, "formation_energy_eV_per_atom": -0.312, "structure_is_from": "the Materials Project"}], "energy_above_that_mixture_meV_per_atom": 79}, "notes_on_the_results": {"notes": ["No lower state came from starting with parallel or opposed spins."]}, "run_times": {"relaxation_and_ground_state": ["The learned potential PET-MAD, first guess at the structure, which DFT may not use (12 atoms): 16 s on 4 vCPUs (Intel Xeon).", "r²SCAN single point, 8 runs (12 atoms): from 8 s (288 k-points, light settings) to 17 s (288 k-points, spin-polarised, light settings) on 4 vCPUs, summing to 1.7 min.", "r²SCAN single point, 4 runs (24 atoms, 144 k-points, spin-polarised, light settings): 10 to 15 s each on 16 vCPUs (AMD EPYC), summing to 46 s.", "r²SCAN relaxation (12 atoms, 336 k-points, 6 steps): 7 s on 16 vCPUs (AMD EPYC).", "r²SCAN single point with band energies (12 atoms, 384 k-points, bands at 322 k-points): 11 s on 16 vCPUs (AMD EPYC).", "r²SCAN single point with density of states (12 atoms, 225 k-points, 1,800-point k-mesh for the density of states): 9 s on 16 vCPUs (AMD EPYC).", "r²SCAN+SOC single point with density of states (12 atoms, 225 k-points, 1,800-point k-mesh for the density of states): 26 s on 16 vCPUs (AMD EPYC).", "Together these used 34 vCPU-minutes."]}}